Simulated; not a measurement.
{"formula": "NaV3(PO4)3", "space_group": "Ima2", "property": "magnetic ground state among collinear orders", "method": {"name": "r²SCAN", "program": "dft", "known_error": "On insulators without a U in our tests, it told rightly whether a magnet has a net moment or is an antiferromagnet in 124 of 135, missed measured ordered moments by 0.4 μB on average, and gave an order to 9 of 22 that really have none. Its competing phases and elements may have used any of our builds. Put on one zero, their energies agreed within 0.13 meV per atom in nine of ten, but about one magnetic run in fifty ended in another state."}, "notes": ["The moments are spins alone, and a site's is that within a sphere whose radius is about 0.4 of its atom's shortest bond.", "A label such as V1 counts that element's sites, in the structure's order."], "caution": "Some of these results are doubtful; see the notes after them.", "structure": {"cell": {"a": 13.195, "b": 6.419, "c": 10.557}, "sites": [["Na", "4b", 0.25, 0.1012, 0], ["V", "4a", 0, 0, 0.4852], ["V", "8c", 0.1339, 0.7454, 0.7327], ["P", "4b", 0.25, 0.5798, 0.9833], ["P", "8c", 0.0723, 0.2473, 0.7356], ["O", "4b", 0.25, 0.7222, 0.862], ["O", "4b", 0.25, 0.7353, 0.0969], ["O", "8c", 0.0054, 0.7103, 0.8455], ["O", "8c", 0.0089, 0.7073, 0.1267], ["O", "8c", 0.1352, 0.0643, 0.1989], ["O", "8c", 0.1357, 0.0582, 0.7653], ["O", "8c", 0.1551, 0.0534, 0.4846]], "relaxed_in": "r²SCAN", "starting_structure": "a measured one from the Crystallography Open Database"}, "values": {"magnetic_order": "antiferromagnetic", "kind_of_order_is_decided_in_this_method": true, "net_moment_μB_per_formula_unit": 0.0, "site_moments_μB": {"V1": [1.73, -1.73], "V2": [1.79, -1.79], "O4": [0.03, -0.03]}, "list_of_orders": [{"order": "spins opposed in all of the V–V pairs at 3.10 Å, none at 3.55 Å, none at 4.77 Å, none at 5.25 Å and none at 6.16 Å", "energy_meV_per_magnetic_atom": -9.6}, {"order": "parallel spins", "energy_meV_per_magnetic_atom": 0}, {"order": "the ground state's order (spins opposed in all of the V–V pairs at 3.10 Å, half at 3.55 Å, none at 4.77 Å, all at 5.25 Å and all at 6.16 Å)", "energy_meV_per_magnetic_atom": 2.9}, {"order": "spins opposed in half of the V–V pairs at 3.10 Å, 1/4 at 3.55 Å, half at 4.77 Å, half at 5.25 Å and none at 6.16 Å", "energy_meV_per_magnetic_atom": 5.7}]}, "ground_state": {"method": "r²SCAN", "program": "dft", "energy_above_hull_meV_per_atom": 0}, "notes_on_the_results": {"notes": ["By their coarse meshes of k-points, the list's energies can be several meV off.", "The crystal's relaxation began in space group Imma with 38 atoms in the primitive cell, and didn't keep that symmetry.", "Spins are opposed in all of the V2–V2 pairs at 3.06 Å and in half of the V1–V2 pairs at 3.56 Å. The spins form (101) layers 0.9 to 2.2 Å apart, three up and three down.", "This is the lowest state found from 18 collinear starts. The list's distances and energies, per V, are from rougher runs with fewer k-points, on the structure relaxed from parallel spins. With the two compared states relaxed and with the full k-points, this state lies 12.5 meV per V below parallel spins. The order that is lowest in the list ends 0.1 meV per V above this one. The list leaves out further states, from +7.1 up.", "This order ends lower than in the list, after a relaxation that shifts atoms by up to 0.16 Å.", "Without a U, the gap in r²SCAN of a compound with moments on an open d shell can be several times too narrow."]}}